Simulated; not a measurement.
{"formula": "Ni2P5O15", "space_group": "P2/c", "property": "band gap", "method": {"name": "HSE06, without phonons or spin–orbit coupling", "program": "dft", "known_error": "In our tests HSE06 and r²SCAN disagreed on which magnets are half-metals, as on Co₂MnSi and Co₂FeSi, and we have no test of one spin's gap against measurement."}, "notes": ["HSE06 exaggerates a metal's splitting of the spins, and can make a half-metal of one that really has no such gap, or no moments.", "The calculation keeps the crystal's symmetry, so it could miss a gap that needs orbitals or charges to order, or atoms to pair.", "The remaining notes are on the crystal's structure and ground state.", "r²SCAN+U can choose the wrong magnetic order, or give one to a crystal that really has none."], "caution": "The crystal's structure or ground state is in some doubt; see the notes after the results.", "values": {"band_gap_eV": 0.0, "gap_of_one_spin_eV": 7.55, "sizes_of_the_largest_moments_within_atomic_spheres_μB": {"Ni": 1.96}}, "structure": {"cell": {"a": 5.212, "b": 7.986, "c": 13.278, "beta": 106.9}, "sites": [["Ni", "4g", 0.0722, 0.2017, 0.4696], ["P", "2e", 0, 0.4263, 0.25], ["P", "4g", 0.357, 0.325, 0.894], ["P", "4g", 0.5112, -0.0148, 0.8596], ["O", "2f", 0.5, 1.095, 0.25], ["O", "4g", 0.0706, 0.3341, 0.1641], ["O", "4g", 0.1602, 0.3024, 0.9542], ["O", "4g", 0.2477, 0.4507, 0.7986], ["O", "4g", 0.1954, 0.0128, 0.584], ["O", "4g", 0.3617, 0.1585, 0.8259], ["O", "4g", 0.3572, 0.1217, 0.4113], ["O", "4g", 0.3599, 0.3685, 0.5487]], "relaxed_in": "r²SCAN+U (U = 2.4 eV on Ni)", "starting_structure": "a calculated one from the Materials Project"}, "ground_state": {"method": "r²SCAN+U", "program": "dft", "energy_above_hull_meV_per_atom": 70, "band_gap_eV": 0.0, "magnetic_order": "ferromagnetic"}, "notes_on_the_results": {"notes": ["It is a half-metal in HSE06: the majority spin has a gap of 7.55 eV, with the Fermi level about 0.9 eV above the gap's lower edge.", "In r²SCAN+U it is a half-metal too.", "The remaining notes are on the crystal's structure and ground state.", "The crystal's relaxation moved far from the starting structure.", "The ground state's Fermi level lies about 0.1 eV below a gap of about 3.7 eV, with 2 holes between them for every 44 atoms. A functional without exact exchange, or a high symmetry, can spread out a carrier that the real crystal traps.", "The crystal comes out as a metal with its U, which suits insulators: a U favours moments, and an order of charges or orbitals that would open a gap can be missed."]}, "run_times": {"this_property": ["HSE06 single point with band energies, 2 runs (44 atoms, 30 k-points, bands at 13 k-points, spin-polarised): 3.8 to 4.1 min each on 32 vCPUs (Intel Xeon).", "PBEsol+U single point, 2 runs (44 atoms, 6 k-points, spin-polarised): 26 to 28 s each on 4 vCPUs (Intel Xeon).", "PBEsol+U search for the lowest filling of the orbitals (44 atoms, 6 k-points, spin-polarised, light settings): 6.2 min on 4 vCPUs (Intel Xeon).", "Together these used 4.7 vCPU-hours."]}}